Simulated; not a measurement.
{"formula": "RbK2TlI4", "space_group": "P2/m", "property": "lattice thermal conductivity", "of": {"temperature_K": 600}, "method": {"name": "the phonons' Boltzmann equation with three-phonon, four-phonon and isotope scattering, and wave-like tunnelling between branches, on forces from r²SCAN+rVV10", "program": "The DFT code, phono3py 4.13 and FourPhonon 1.3, with our own scripts for the force constants", "known_error": "In our tests near 300 K, some in PBEsol, crystals that were too anharmonic for this method or had imaginary modes came out at 0.3 to 4 times the measured value."}, "notes": ["Rb and K are ordered here on sites with like surroundings, over which a real sample may mix them at random. The conductivity is the ordered model's. Scattering by disorder is left out, so the disordered alloy's may be several times lower, above all where it mixes unlike masses.", "An element's sites are numbered in the order in which the structure lists them.", "Wavevectors q are in the reciprocal axes of the conventional cell.", "The vibrations are calculated without spin–orbit coupling, which can shift them with such heavy atoms.", "The remaining notes are on the crystal's structure and ground state.", "Without spin–orbit coupling, the gap in r²SCAN+rVV10 of a halide of Tl or Pb is typically about 10% too narrow.", "With spin–orbit coupling a gap in r²SCAN+rVV10 is usually too narrow, so it needn't be nearer the real one than the gap without."], "caution": "Some of these results are doubtful; see the notes after them.", "values": {"conductivity_W_per_m_K": null}, "structure": {"cell": {"a": 8.643, "b": 4.989, "c": 8.683, "beta": 109.35}, "sites": [["Rb", "1a", 0, 0, 0], ["K", "1f", 0, 0.5, 0.5], ["K", "1g", 0.5, 0, 0.5], ["Tl", "1e", 0.5, 0.5, 0], ["I", "2m", 0.2539, 0, 0.7457], ["I", "2n", 0.2584, 0.5, 0.2582]], "relaxed_in": "r²SCAN+rVV10", "starting_structure": "a calculated one from the Alexandria database"}, "ground_state": {"method": "r²SCAN+rVV10", "program": "dft", "energy_above_hull_meV_per_atom": 9, "magnetic_order": "none"}, "notes_on_the_results": {"notes": ["The conductivity isn't settled, since in displacements as large as thermal motion's at 600 K the cubic forces are 52.7% of the harmonic ones, and we trust force constants of the lattice at rest only up to 30%. The fitted force constants give no imaginary phonon.", "Its phonons' widths are on average 18.3% of their frequencies, counting none as over 100%, where we trust this perturbation theory only up to 8%. Without four-phonon scattering, whose calculated rates are unsure once they are so high, the mean width would be 5.4%. The solution itself came to 0.50 W/(m K), as a mean over directions. That and the figures below may be far off, and count as no values. In our tests, crystals that were too anharmonic mostly came out at 0.4 to 0.9 times their measured conductivities, but CuI at 4 times. The force constants were fitted to the forces in 178 randomly displaced supercells, with Born charges found by perturbation theory with r²SCAN.", "By direction, the solution came to 0.50 W/(m K) along a, 0.51 along b and 0.51 along c.", "The heat capacity is 0.94 MJ/(m³ K). In displacements as large as classical thermal motion's, the cubic forces are 53% of the harmonic ones. The strongest bonds set that figure, which says little of a loosely held atom. Over all the modes, most of which carry little heat, the phonons' widths are on average 18.3% of their frequencies, and would be 5.4% without four-phonon scattering. Four-phonon collisions make 36% of the scattering of those that carry the heat.", "Half of the heat is carried by phonons below 23 cm⁻¹, and nine tenths below 43, in a spectrum that reaches 138 and whose widest gap runs from 72 to 79. Half is carried by free paths of over 5.4 nm, in modes that hold 3.8% of the heat capacity. Half is carried by phonons that are faster than 1.3 km/s, and half by those that live longer than 3.6 ps. These medians follow whichever modes still carry the heat, so more scattering can raise them.", "By frequency, in steps of 10 cm⁻¹ from zero, the shares of the heat are 14, 25, 34, 16, 3 and 4%, with 4% above 60. By branch, counted from the lowest at each wavevector, the first 6 carry 29, 24, 14, 11, 8 and 4%, and the other 18 together 10%.", "These are the 8 modes with the largest shares of the heat on this mesh of 1,377 wavevectors, each with its number of equivalent wavevectors, its frequency, speed and lifetime, and their joint share: branch 3 at q = (1/9, 0, 0), ×2, 10 cm⁻¹, 2.1 km/s, 30 ps, 1.1%; branch 3 at q = (0, 0, 1/9), ×2, 10 cm⁻¹, 2.1 km/s, 25 ps, 1.0%; branch 1 at q = (0, 1/17, 1/9), ×4, 5 cm⁻¹, 0.84 km/s, 94 ps, 1.0%; branch 1 at q = (1/9, 1/17, 0), ×4, 5 cm⁻¹, 0.83 km/s, 87 ps, 0.9%; branch 2 at q = (1/9, 1/17, 0), ×4, 9 cm⁻¹, 2.6 km/s, 8.9 ps, 0.9%; branch 2 at q = (0, 1/17, 1/9), ×4, 9 cm⁻¹, 2.6 km/s, 8.4 ps, 0.8%; branch 1 at q = (0, 1/17, 0), ×2, 3 cm⁻¹, 0.78 km/s, 180 ps, 0.8%; branch 1 at q = (1/9, 0, −1/9), ×2, 4 cm⁻¹, 0.81 km/s, 130 ps, 0.7%. The modes nearest Γ also stand for the longer waves that the mesh misses, so their shares, and those of the lowest frequencies, depend on the mesh. The four-phonon rates are sampled at random, so the lifetime and share of a mode that is scattered mostly that way can be far off.", "It would be 59% higher without four-phonon scattering, the same with one isotope of each element, and the same by relaxation times, which treat every collision as resisting the flow. Tunnelling between modes gives 27% of it, or 0.14 W/(m K), which is left out of the shares of the heat above. Our own correction for the longest sound waves, which phono3py's mesh samples poorly, gives 4% of the conductivity. In grains of 100 nm, whose walls scatter every phonon, it is 0.47 W/(m K), or 94% as much. That includes 0.14 W/(m K) of tunnelling, which was calculated again with the walls' scattering added to the modes' widths. Of the heat in those grains, tunnelling aside, half is carried below 24 cm⁻¹ and nine tenths below 46, and the lowest three branches carry 65%. With tunnelling, the conductivity within such a grain is 0.46 W/(m K) along a, 0.48 along b and 0.48 along c. Tunnelling isn't calculated again for the mean values without four-phonon scattering and with one isotope of each element, but is held at 0.14 W/(m K).", "By the fitted force constants, the lowest optical mode at Γ is 22 cm⁻¹, with 59% of its kinetic energy on I (38% on I2 and 22% on I1), 19% on Tl and 14% on Rb; and the lowest mode of the waves that double the cell, at q = (1/2, 0, 1/2), is 16 cm⁻¹, moving the atoms mostly along b, with 50% of its kinetic energy on I (50% on I1) and 43% on Tl. Under 40 cm⁻¹ the fit can be off by tens of cm⁻¹, and can hide a weak instability. A mode can be low because its atoms are heavy, so these shares needn't show which atom is held most loosely.", "At 600 K its phonons are strongly damped. Heat then also shifts their frequencies, which is left out, and can change the value by a third or more.", "A separate calculation of its harmonic spectrum, by frozen waves, found no imaginary mode at its own wavevectors."]}, "run_times": {"this_property": ["Drawing of randomly displaced supercells: 1 s on 4 vCPUs (Intel Xeon).", "r²SCAN+rVV10 single point, 82 runs: from 18 s (24 atoms, 4 k-points) to 56 s (40 atoms, 2 k-points) on 4 vCPUs (Intel Xeon), summing to 41 min.", "r²SCAN+rVV10 single point, 100 runs: from 6 s (32 atoms, 4 k-points) to 32 s (40 atoms, 4 k-points) on 16 vCPUs, summing to 22 min.", "r²SCAN DFPT permittivity and Born charges with their ground state (8 atoms, 32 k-points, further k-points of its own for the field's response): 26 s on 16 vCPUs (Intel Xeon).", "phono3py and FourPhonon, phonon Boltzmann transport with three-phonon scattering and randomly sampled four-phonon processes, after a fit of force constants to given forces (8 atoms, 1,377 three-phonon q-points): 5.6 min on 16 vCPUs (Intel Xeon).", "Together these used 10 vCPU-hours."]}}